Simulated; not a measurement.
{"title": "On fluorinated wurtzite ZnO(10-10), with 11.9 F per nm², one Zn atom takes 1 TMEDA", "sort": "ligand addition", "process": "A model of a step in thermal atomic layer etching. Materials and reagents are varied systematically, so this pair needn't be a known or workable etch.", "surface": "fluorinated wurtzite ZnO(10-10), with 11.9 F per nm². The reacting atom is one of the top Zn atoms, chosen for its bonds to F. It starts with 4 F and 1 O as neighbours, of which no F is terminal.", "notation": "Each energy is that of its equation's right side less the left, so it's negative where energy is released. What isn't in square brackets is a gas. TMEDA is tetramethylethylenediamine.", "series": [{"series": "On fluorides and fluorinated surfaces, a metal atom takes 1 TMEDA", "what_changes": "the surface", "here": "fluorinated wurtzite ZnO(10-10), with 11.9 F per nm²"}, {"series": "On fluorinated wurtzite ZnO(10-10), with 11.9 F per nm², one Zn atom takes 1 of a neutral base", "what_changes": "the ligand", "here": "TMEDA"}], "method": {"slab": "The slab was cut from the bulk crystal, with 4 bilayers, of which the lowest 2 are held. Some of the top layer's O were each exchanged for two F, at places that were sought with the learned potential PET-MAD and ranked in r²SCAN+rVV10. That layer is an oxyfluoride, with about a quarter of the F below the surface. Its back has the same ending, which is held too. For this record DFT relaxed all but the 72 held atoms of the slab's 144 (Zn₆₄O₄₈F₃₂), in a periodic cell of 12.23 by 12.23 Å at 116° (1.34 nm²) that is 32.5 Å high.", "dft": "Plane-wave PAW DFT in our DFT code, with a cutoff of 570 eV (around which the plane waves fade out), the Γ point alone, Gaussian smearing of 0.02 eV and a dipole correction. Each gas is one molecule in a box, at the same cutoff. Structures were converged on r²SCAN+rVV10's own forces, to 0.03 eV/Å unless a doubt says otherwise, by our optimiser, in which a learned potential only chooses the next point. Each energy is then a single point with a search for lower electronic states, magnetic ones included. The values in HSE06-D3(BJ), rev-vdW-DF2, RPBE and ωB97M-V are such single points on r²SCAN+rVV10's structures, and not those methods' own minima or saddles. RPBE has no dispersion term, so can put a state that dispersion binds, as it does a large adsorbed molecule, far too high.", "search": "Each changed surface was searched with the potential PET-MAD-S 1.6, learned from r²SCAN without spin, with D3(BJ) added, in 144 to 624 relaxations from random starts, short hot dynamics, ligands placed anew and hops of anions. Only forms in which every ligand is whole and bonded to the reacting atom, and no other metal atom has moved by over 1.6 Å, were counted. Those counts include a deeper search, from new starts and with more moves of anions, for the surface without its Zn atom and 2 F. The vacancy was also searched without the limit on moves, which gained 0.1 eV at most. More starts were then made from these states' forms and their relatives' (with other ligands, or more or fewer, on this slab or a like one), and most were first relaxed and ranked with a second learned potential. Such a start led DFT to the given form of [the surface with 1 TMEDA on its Zn atom]. This record's counts and times leave out that ranking, and the starts that weren't kept. Molecules' shapes and spins were searched with the learned potential OrbMol-v2. DFT relaxed the lowest one or few of each, and its own lowest is given. A lower form may exist."}, "known_errors": ["This sort of step hasn't been checked against measurements on surfaces.", "A search with twice the effort and another seed led DFT to a form of one of the changed surfaces over 0.1 eV lower in 11 of 46 repeated cases (by up to 1.33 eV). Those repeats were made without any deeper search. On halides, slabs with 1.5 to 2.1 times the atoms changed 12 cases' energies by 0.076 eV on average (2.1% of their mean size), and by at most 0.22. VASP, on the same structures and where it found the same total moments, changed 26 cases' energies by 0.035 eV on average (1.3% of their mean size), and by at most 0.18. A finer k-mesh changed 24 cases' energies by 0.007 eV on average (0.2% of their mean size), and by at most 0.08.", "With two or more ligands on the atom, one search alone can miss a far lower form. ", "Molecules and crystals passed our check of the changes between like cases, against measured or tabulated enthalpies, which include the vibrations that these energies lack. r²SCAN+rVV10's mean errors, with their shares of the enthalpies' mean size, were 0.17 eV (5%) for 19 sublimations of halides, 0.10 eV (9%) for 13 gaseous dimers and adducts, 0.31 eV (33%) for 9 gas reactions that each exchange two to four F for Cl (half of it from InF₃ alone) and 0.33 eV (35%) for 4 reactions that form gaseous acetylacetonates. In the first two groups its values mostly lie above the enthalpies. On r²SCAN+rVV10's structures the four shares were 4, 8, 50 and 52% in HSE06-D3(BJ); 11, 10, 39 and 46% in rev-vdW-DF2; 43, 42, 41 and 53% in RPBE; 4, 5, 35 and 24% in ωB97M-V.", "Energies are electronic ones, extrapolated to no smearing, with no zero-point, thermal or entropy terms and no spin–orbit coupling. They hold for this slab and coverage, and the slab's size wasn't varied for this case.", "These are differences between minima. No barrier was calculated, nor any decomposition of the ligands, and each gas is the one written molecule, though some would condense or form larger ones."], "values": [{"quantity": "energy to take up the last ligand", "definition": "[the starting surface] + TMEDA → [the surface with 1 TMEDA on its Zn atom]", "eV": {"r²SCAN+rVV10": -2.74, "HSE06-D3(BJ)": -2.37, "rev-vdW-DF2": -2.15, "RPBE": -0.39, "ωB97M-V": -2.71}, "agreement": "The 4 methods with dispersion agree on the sign, and span 0.59 eV, or 22% of r²SCAN+rVV10's value. RPBE, without dispersion, has the same sign as r²SCAN+rVV10."}, {"quantity": "energy for the atom to leave with its ligands", "definition": "[the surface with 1 TMEDA on its Zn atom] → [the surface without its Zn atom and 2 F] + ZnF₂(TMEDA)", "eV": {"r²SCAN+rVV10": 3.56, "HSE06-D3(BJ)": 3.2, "rev-vdW-DF2": 2.73, "RPBE": 0.71, "ωB97M-V": 3.51}, "agreement": "The 4 methods with dispersion agree on the sign, and span 0.83 eV, or 23% of r²SCAN+rVV10's value. RPBE, without dispersion, has the same sign as r²SCAN+rVV10."}, {"quantity": "energy for the atom to leave as its plain halide", "definition": "[the starting surface] → [the surface without its Zn atom and 2 F] + ZnF₂", "eV": {"r²SCAN+rVV10": 2.76, "HSE06-D3(BJ)": 2.6, "rev-vdW-DF2": 2.21, "RPBE": 1.41, "ωB97M-V": 2.68}, "agreement": "The 4 methods with dispersion agree on the sign, and span 0.55 eV, or 20% of r²SCAN+rVV10's value. RPBE, without dispersion, has the same sign as r²SCAN+rVV10."}, {"quantity": "energy of the whole removal from this site", "definition": "[the starting surface] + TMEDA → [the surface without its Zn atom and 2 F] + ZnF₂(TMEDA)", "eV": {"r²SCAN+rVV10": 0.82, "HSE06-D3(BJ)": 0.82, "rev-vdW-DF2": 0.58, "RPBE": 0.32, "ωB97M-V": 0.8}, "agreement": "The 4 methods with dispersion agree on the sign, and span 0.24 eV, or 29% of r²SCAN+rVV10's value. RPBE, without dispersion, has the same sign as r²SCAN+rVV10."}], "notes": ["With 1 TMEDA, 1 of the surface's own O has changed site. That state's energy includes this, on which the methods can differ much.", "With 1 TMEDA, the Zn atom has moved 4.0 Å from its site, and is already partly removed.", "Around the vacancy, 1 of the surface's own O has changed site. That state's energy includes this, on which the methods can differ much."], "states": {"about": "All of these are r²SCAN+rVV10's, unless a key names another method. An atom's number is its place in the cell, and a bonded neighbour is any atom within about 1.3 times the sum of the covalent radii. A slab's gap and edges are those of the whole thin slab at its k-points, surface states and underside included, so they aren't the material's own. Where a molecule has no bound empty level, its LUMO is a state of its box. The dipole is the whole cell's, and is positive where its positive end is on top. Numbers differ from state to state. Positions are those of the reacting atom, its ligands and their bonded neighbours, or of the atoms around a vacancy, with the vacuum along +z.", "each": [{"state": "the starting surface", "formula": "Zn₆₄O₄₈F₃₂", "bonded_neighbours_Å": {"Zn131": "F139 1.92, F144 1.94, F122 2.08, F107 2.23, O117 2.01"}, "bonds_that_tie_it_to_the_surface_Å": {"Zn131": [1.92, 1.94, 2.01, 2.08, 2.23]}, "bader_charges_e": {"Zn131": 1.46}, "gap_eV": {"r²SCAN+rVV10": 1.79, "HSE06-D3(BJ)": 3.08}, "band_edges_from_the_vacuum_eV": {"r²SCAN+rVV10": {"highest_filled": -7.93, "lowest_empty": -6.14}, "HSE06-D3(BJ)": {"highest_filled": -8.88, "lowest_empty": -5.8}}, "dipole_e_Å": -0.04, "positions_Å": "F107 -1.09 4.79 15.83; O117 0.61 7.13 16.27; F122 1.87 4.48 16.88; Zn131 0.19 5.58 17.47; F139 -0.90 4.21 18.26; F144 0.99 6.71 18.82"}, {"state": "the surface with 1 TMEDA on its Zn atom", "formula": "Zn₆₄C₆H₁₆N₂O₄₈F₃₂", "other_starts_relaxed_by_dft_lie_higher_by_eV": [0.54, 0.61, 0.61, 0.79], "bonded_neighbours_Å": {"Zn131": "F144 2.00, F143 2.08, O126 2.04, N145 2.09, N150 2.15"}, "bonds_that_tie_it_to_the_surface_Å": {"Zn131": [2.0, 2.04, 2.08]}, "ligands'_bonds_to_metal_atoms_Å": ["TMEDA: N145–Zn131 2.09, N150–Zn131 2.15"], "rise_from_its_starting_place_Å": 1.49, "bader_charges_e": {"Zn131": 1.34, "N145": -1.07, "N150": -1.05, "sum over the ligands": 0.29}, "gap_eV": {"r²SCAN+rVV10": 1.83, "HSE06-D3(BJ)": 3.12}, "band_edges_from_the_vacuum_eV": {"r²SCAN+rVV10": {"highest_filled": -5.69, "lowest_empty": -3.86}, "HSE06-D3(BJ)": {"highest_filled": -6.6, "lowest_empty": -3.47}}, "dipole_e_Å": 1.65, "positions_Å": "O126 -0.85 10.00 17.15; Zn131 -1.08 9.09 18.96; F143 -3.08 9.62 18.76; F144 0.71 8.25 18.70; N145 -0.60 10.29 20.59; C146 -1.71 11.14 21.05; C147 0.58 11.14 20.32; C148 -0.26 9.26 21.59; C149 -1.35 8.20 21.67; N150 -1.54 7.52 20.36; C151 -0.61 6.38 20.23; C152 -2.92 6.99 20.28; H153 -2.62 10.56 21.15; H154 -1.89 11.92 20.30; H155 -1.45 11.62 22.00; H156 1.40 10.53 19.95; H157 0.89 11.66 21.23; H158 0.32 11.88 19.56; H159 0.69 8.81 21.29; H160 -0.12 9.72 22.58; H161 -1.10 7.46 22.44; H162 -2.29 8.65 21.95; H163 -0.69 5.98 19.22; H164 -0.88 5.60 20.95; H165 0.41 6.70 20.39; H166 -3.03 6.46 19.34; H167 -3.63 7.81 20.31; H168 -3.11 6.30 21.10"}, {"state": "TMEDA", "formula": "C₆H₁₆N₂", "bader_charges_e": {"N6": -1.03}}, {"state": "the surface without its Zn atom and 2 F", "formula": "Zn₆₃O₄₈F₃₀", "other_starts_relaxed_by_dft_lie_higher_by_eV": [0.12, 0.54, 0.57], "bonded_neighbours_Å": {"F141": "Zn113 2.04, Zn101 2.05, Zn132 2.16", "F122": "Zn110 1.92, Zn115 1.98", "Zn113": "O126 1.84, O97 1.94, F124 1.99, F141 2.04", "Zn112": "O127 1.84, O95 1.94, F124 1.99, F106 2.04", "Zn101": "O99 1.93, O79 1.94, O76 1.96, F141 2.05", "Zn135": "O128 1.86, O120 1.96, F139 1.93, F106 2.23", "Zn91": "O78 1.94, O96 1.94, O76 1.95, F106 2.04", "O117": "Zn90 1.93, Zn109 1.94, Zn132 1.97, Zn130 2.05"}, "gap_eV": {"r²SCAN+rVV10": 1.8, "HSE06-D3(BJ)": 3.09}, "dipole_e_Å": 0.03, "positions_Å": "Zn91 -0.54 4.08 14.19; Zn101 1.22 6.85 14.25; Zn112 -2.98 5.39 16.13; Zn113 -1.09 8.41 16.19; O117 2.30 10.07 16.04; F122 2.46 4.15 17.10; Zn135 -1.55 2.36 17.23; F141 0.70 7.43 16.14"}, {"state": "ZnF₂(TMEDA)", "formula": "ZnC₆H₁₆N₂F₂", "bonded_neighbours_Å": {"Zn1": "F2 1.81, F3 1.81, N4 2.15, N9 2.15"}, "bader_charges_e": {"Zn1": 1.33, "F2": -0.77, "F3": -0.77, "N4": -1.06, "N9": -1.06}, "homo_lumo_gap_eV": {"r²SCAN+rVV10": 5.64, "HSE06-D3(BJ)": 6.38}, "positions_Å": "Zn1 7.98 7.24 9.23; F2 9.23 6.12 8.53; F3 6.26 7.38 9.76; N4 8.26 9.06 8.12; C5 9.28 8.88 7.09; C6 6.99 9.50 7.52; C7 8.69 10.01 9.16; C8 9.67 9.37 10.13; N9 9.08 8.20 10.81; C10 10.13 7.32 11.32; C11 8.17 8.61 11.88; H12 8.94 8.13 6.38; H13 9.48 9.83 6.56; H14 10.20 8.50 7.53; H15 6.70 8.79 6.75; H16 7.08 10.49 7.07; H17 6.22 9.50 8.29; H18 7.80 10.34 9.70; H19 9.15 10.91 8.71; H20 10.01 10.12 10.86; H21 10.55 9.02 9.59; H22 9.67 6.48 11.83; H23 10.72 6.93 10.49; H24 10.78 7.85 12.03; H25 8.71 9.16 12.66; H26 7.36 9.21 11.48; H27 7.72 7.72 12.32"}, {"state": "ZnF₂", "formula": "ZnF₂", "bonded_neighbours_Å": {"Zn1": "F3 1.71, F2 1.71"}, "bader_charges_e": {"Zn1": 1.36, "F3": -0.68}}]}, "run_times": ["r²SCAN+rVV10 relaxation in our DFT code, with the learned potential PET-MAD choosing the steps, 13 runs (141 to 168 atoms): 41 to 332 s each on 16 vCPUs (AMD EPYC, AMD EPYC 9755, Intel Xeon, Intel Xeon 6975P-C).", "r²SCAN+rVV10 single point in our DFT code, with a search for lower electronic states, 13 runs (141 to 168 atoms): 67 to 251 s each on 16 vCPUs (AMD EPYC, AMD EPYC 9755, Intel Xeon, Intel Xeon 6975P-C).", "search for low forms with the learned potential PET-MAD and D3(BJ), 6 runs (141 to 168 atoms): 1,235 to 4,819 s each on 16 vCPUs (AMD EPYC).", "search for low forms with the learned potential PET-MAD and D3(BJ) (144 atoms): 1,918 s on 32 vCPUs (AMD EPYC).", "rev-vdW-DF2 single point in our DFT code, with a search for lower electronic states, 4 runs (141 to 168 atoms): 48 to 242 s each on 16 vCPUs (AMD EPYC, AMD EPYC 9755, Intel Xeon 6975P-C).", "RPBE single point in our DFT code, with a search for lower electronic states, 4 runs (141 to 168 atoms): 33 to 107 s each on 16 vCPUs (AMD EPYC, AMD EPYC 9755, AMD EPYC 9R45).", "HSE06-D3(BJ) single point in our DFT code, with a search for lower electronic states (144 atoms): 15 s on one H200.", "ωB97M-V single point in our DFT code, with a search for lower electronic states (144 atoms): 29 s on one H200.", "HSE06-D3(BJ) single point in our DFT code, with a search for lower electronic states (168 atoms): 27 s on one H100.", "ωB97M-V single point in our DFT code, with a search for lower electronic states (168 atoms): 41 s on one H100.", "search for a molecule's low forms with the learned potential OrbMol-v2, 3 runs (3 to 27 atoms): 10 to 72 s each on 8 vCPUs (AMD EPYC).", "r²SCAN+rVV10 relaxation of a molecule in our DFT code, with the learned potential OrbMol-v2 choosing the steps, 3 runs (3 to 27 atoms): 16 to 39 s each on 16 vCPUs (AMD EPYC).", "r²SCAN+rVV10 single point of a molecule in our DFT code, with a search for lower electronic states, 2 runs (3 to 24 atoms): 30 to 62 s each on 8 vCPUs (AMD EPYC).", "rev-vdW-DF2 single point of a molecule in our DFT code, with a search for lower electronic states, 2 runs (3 to 24 atoms): 16 to 32 s each on 8 vCPUs (AMD EPYC).", "RPBE single point of a molecule in our DFT code, with a search for lower electronic states, 2 runs (3 to 24 atoms): 10 to 18 s each on 8 vCPUs (AMD EPYC).", "HSE06-D3(BJ) single point of a molecule in our DFT code, with a search for lower electronic states (24 atoms): 14 s on one H200.", "ωB97M-V single point of a molecule in our DFT code, with a search for lower electronic states (24 atoms): 26 s on one H200.", "HSE06-D3(BJ) single point in our DFT code, with a search for lower electronic states, 2 runs (141 atoms): 345 to 509 s each on 16 vCPUs (AMD EPYC, Intel Xeon).", "ωB97M-V single point in our DFT code, with a search for lower electronic states, 2 runs (141 atoms): 937 to 1,202 s each on 16 vCPUs (AMD EPYC).", "r²SCAN+rVV10 single point of a molecule in our DFT code, with a search for lower electronic states (27 atoms): 123 s on 16 vCPUs (Intel Xeon).", "rev-vdW-DF2 single point of a molecule in our DFT code, with a search for lower electronic states (27 atoms): 54 s on 16 vCPUs (Intel Xeon).", "RPBE single point of a molecule in our DFT code, with a search for lower electronic states (27 atoms): 32 s on 16 vCPUs (Intel Xeon).", "HSE06-D3(BJ) single point of a molecule in our DFT code, with a search for lower electronic states (27 atoms): 56 s on 16 vCPUs (AMD EPYC).", "ωB97M-V single point of a molecule in our DFT code, with a search for lower electronic states (27 atoms): 166 s on 16 vCPUs (Intel Xeon).", "HSE06-D3(BJ) single point of a molecule in our DFT code, with a search for lower electronic states (3 atoms): 22 s on 8 vCPUs (AMD EPYC).", "ωB97M-V single point of a molecule in our DFT code, with a search for lower electronic states (3 atoms): 60 s on 8 vCPUs (AMD EPYC)."]}